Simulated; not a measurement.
{"formula": "HfTe5", "space_group": "Cmcm", "property": "dilute substitutional solute", "of": {"solute": "Mn"}, "method": {"name": "r²SCAN+rVV10 supercell, relaxed in a fixed cell and corrected for its strain", "program": "dft", "known_error": "In pure non-magnetic metals, plain r²SCAN missed 22 measured heats of solution by 0.13 eV on average and up to 0.5, 32 changes of volume by 0.6 Å³ and up to 3.8, with transition metals' the worst, and 18 bindings with a vacancy by 0.07 eV and up to 0.2, and all three heats at saturation were 0.3 to 0.7 eV too high; no compound was checked."}, "notes": ["One atom of Mn took the place of one of Hf or Te in a supercell of 60 atoms that repeats every 12.4 Å, and the atoms were relaxed in the fixed cell. Each of four unlike sites was calculated.", "An element's sites are numbered in the order in which the structure lists them.", "The values leave out spin–orbit coupling."], "caution": "Some of these results are doubtful; see the notes after them.", "structure": {"cell": {"a": 3.997, "b": 14.731, "c": 13.71}, "sites": [["Hf", "4c", 0, 0.184, 0.25], ["Te", "4c", 0, 0.8335, 0.25], ["Te", "8f", 0, 0.2891, 0.0657], ["Te", "8f", 0, 0.4294, 0.6495]], "relaxed_in": "r²SCAN+rVV10", "starting_structure": "a measured one from the Crystallography Open Database"}, "values": {"replaces": "Hf", "heat_of_solution_from_its_element_eV": -0.15, "chemical_potential_of_the_replaced_atom_for_that_heat_from_its_element_eV": -3.02, "heat_of_solution_at_saturation_eV": 1.06, "change_of_volume_Å3_per_solute_atom": -7.2, "solute_moment_μB": 4.1}, "ground_state": {"method": "r²SCAN+rVV10", "program": "dft", "energy_above_hull_meV_per_atom": 0, "magnetic_order": "none"}, "notes_on_the_results": {"notes": ["Its heat of solution on Hf is −0.15 eV, counted from antiferromagnetic δ-Mn (space group Im-3m, lower in r²SCAN+rVV10 than its usual form), so dissolving it gives off heat. That is for the growth of the host that favours the solute most, with a chemical potential, counted from the element at 0 K, of −3.02 eV for Hf, in equilibrium with elemental Te. The heat would be 0.52 eV on Te2, 0.96 eV on Te3 and 1.98 eV on Te1, in the growth that favours each. So those differences needn't be site preferences. The Mn prefers the site of Hf to that of Te2 by 0.70 eV where the host is grown poorest in Hf, and the site of Hf to that of Te2 by 0.54 eV where it is poorest in Te. At saturation the heat on Hf is 1.06 eV, with chemical potentials, counted from the elements at 0 K, of −1.21 eV for Mn and −3.02 eV for Hf, in equilibrium with elemental Te and solid MnTe₂ from the Materials Project. The higher the heat at saturation, the less dissolves.", "With the Mn on Hf, relaxing moves the nearest atoms: 8 Te by between 0.13 Å inwards and 0.06 Å outwards. The Mn ends 0.24 Å off the site, and as nearest neighbours has 8 Te at 2.85 to 3.22 Å. By the cell's stress and the host's bulk modulus, each atom of Mn would shrink the crystal by 7.2 Å³, or 21% of a mean atom's volume. The Mn has a moment of 4.12 μB. A real solute's may fluctuate or be screened, which this calculation can't show, and its size and heat depend on it. The cell has a net moment of 3.81 μB, along the solute's.", "On Te2 the Mn would change the volume by −7.4 Å³, has a moment of 3.95 μB, and has 4 Te at 2.77 to 2.85 Å and 1 Hf at 2.87 Å. On Te3 it would change the volume by +15.7 Å³, ends 2.48 Å off the site, has a moment of 3.63 μB, and has 5 Te at 2.57 to 2.74 Å. On Te1 it would change the volume by −9.2 Å³, has a moment of 4.15 μB, and has 4 Te at 2.90 Å and 2 Hf at 3.11 Å.", "No site between the atoms was calculated. Each cell was relaxed again after the Mn had been pushed 0.3 Å off its place, so that no symmetry could hold it. That gained no more than 0.02 eV. A lower form may still have been missed. Zero-point motion and the entropy of vibrations are left out.", "Only the neutral solute was calculated. The host's bands only touch or overlap slightly, so the real crystal may have a gap, and a charged solute may then cost less.", "The remaining notes are on the crystal's structure and ground state.", "The ground state's bands, in r²SCAN+rVV10, touch or overlap only slightly, and that functional can close a real gap.", "Spin–orbit coupling takes the ground state's density of states at the Fermi level from 0.04 to 0.01 per eV per atom."]}, "run_times": {"this_property": ["Choice of a supercell: 5 s on 16 vCPUs (Intel Xeon).", "r²SCAN+rVV10 single point (12 atoms, 360 k-points): 38 s on 16 vCPUs (AMD EPYC).", "r²SCAN+rVV10 single point, 11 runs: from 49 s (12 atoms, 360 k-points) to 7.3 min (60 atoms, 72 k-points, spin-polarised) on 16 vCPUs (AMD EPYC), summing to 32 min.", "r²SCAN+rVV10 relaxation in a fixed cell, 16 runs (60 atoms, 8 k-points): from 41 s (6 steps) to 4.7 min (13 steps) on 16 vCPUs, summing to 44 min.", "Together these used 21 vCPU-hours.", "Its runs, timed or not, include those on the perfect crystal, but not any shared ones behind its elements' energies and its competing phases."]}}